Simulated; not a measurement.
{"formula": "YMn4Ga4Al4", "space_group": "I4/mmm", "property": "magnetic ground state among collinear orders", "method": {"name": "r²SCAN", "program": "dft", "known_error": "On metals of V to Ni other than oxides and halides in our tests, it told rightly whether a magnet has a net moment or is an antiferromagnet in 82 of 96, made strong magnets' net moments 14% too large on average, and gave moments to 13 of 22 that have no magnetic order. Its competing phases and elements may have used any of our builds. Put on one zero, their energies agreed within 0.13 meV per atom in nine of ten, but about one magnetic run in fifty ended in another state."}, "notes": ["The moments are spins alone, and a site's is that within a sphere whose radius is about 0.4 of its atom's shortest bond.", "Moments that are too large can reverse the polarisation's sign, as they do in iron.", "In our tests r²SCAN made most magnetic metals' net moments too large, a few by over half. A weak moment can be several times too large, and even a large one may not be real."], "caution": "Some of these results are doubtful; see the notes after them.", "values": {"magnetic_order": "ferromagnetic", "kind_of_order_is_decided_in_this_method": true, "net_moment_μB_per_formula_unit": 11.03, "magnetisation_T": 0.63, "site_moments_μB": {"Y": -0.13, "Mn": 2.93, "Ga": -0.06, "Al": -0.08}, "spin_polarisation_at_fermi_level_percent": -27, "list_of_orders": [{"order": "parallel spins", "energy_meV_per_magnetic_atom": 0}, {"order": "spins opposed in all of the Mn–Mn pairs at 2.64 Å and all at 4.38 Å", "energy_meV_per_magnetic_atom": 22}, {"order": "spins opposed in half of the Mn–Mn pairs at 2.64 Å and half at 4.38 Å", "energy_meV_per_magnetic_atom": 22}, {"order": "spins opposed in none of the Mn–Mn pairs at 2.64 Å and 1/4 at 4.38 Å", "energy_meV_per_magnetic_atom": 40}]}, "structure": {"cell": {"a": 8.758, "c": 5.28}, "sites": [["Y", "2a", 0, 0, 0], ["Mn", "8f", 0.25, 0.25, 0.25], ["Ga", "8i", 0.3374, 0, 0], ["Al", "8j", 0.2718, 0.5, 0]], "relaxed_in": "r²SCAN", "starting_structure": "a calculated one, made by putting other elements into a structure from the Materials Project or the Crystallography Open Database and relaxing it with the learned potential PET-OMat"}, "ground_state": {"method": "r²SCAN", "program": "dft", "energy_above_hull_meV_per_atom": 53}, "notes_on_the_results": {"notes": ["By their coarse meshes of k-points, the list's energies can be several meV off.", "The polarisation is averaged over about 0.1 eV, and is negative since it favours the minority spin.", "This is the lowest state found from 11 collinear starts. The list's distances and energies, per Mn, are from rougher runs with fewer k-points, on the structure relaxed from parallel spins. With the two compared states relaxed and with the full k-points, the best other state lies 9.6 meV per Mn higher. The list leaves out further states, from +49 up.", "The best other state, which lay at +22 meV per Mn in the rougher runs, has relaxed into a structure that differs from the ground state's by a strain of up to 1.6% and shifts of up to 0.03 Å. A start with parallel spins that is relaxed from there reaches no clearly lower form."]}}